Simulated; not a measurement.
{"formula": "Na6WP4", "space_group": "P6_3mc", "property": "Pockels effect", "method": {"name": "r²SCAN perturbation theory for χ⁽²⁾, the Raman tensors, the Born charges and the vibrations at Γ, in a clamped cell at 0 K and at low optical frequency", "program": "The DFT code, with our own scripts for combining those by Veithen, Gonze and Ghosez's formula", "known_error": "In our tests on ten bulk crystals with gaps over 1.5 eV in r²SCAN, a main entry was typically 16% from the measured one and 0.6 to 1.3 times it, but three or four times off against films of AlN and GaN, and other entries were rougher."}, "notes": ["r is in Voigt's notation, with x along a and z along c. Symmetry gives the entries that aren't listed, and all change sign in the inverted crystal.", "Each largest value is over all polarisations of the light and directions of the field. The field's sense, which isn't given, is the one that makes r positive, and its parts' signs follow that.", "A field E changes the refractive index n by −n³rE/2.", "The values leave out spin–orbit coupling.", "The remaining notes are on the crystal's structure and ground state.", "The gap in r²SCAN is typically 20 to 30% too narrow, by our tests."], "structure": {"cell": {"a": 9.117, "c": 7.142}, "sites": [["Na", "6c", 0.1477, 0.8523, 0], ["Na", "6c", 0.4676, 0.5324, 0.3228], ["W", "2b", "1/3", "2/3", 0.7107], ["P", "2b", "1/3", "2/3", 0.0329], ["P", "6c", 0.1946, 0.8054, 0.6083]], "relaxed_in": "r²SCAN", "starting_structure": "a calculated one from the Materials Project"}, "values": {"largest_r_pm_per_V": 6.87, "largest_n3r_pm_per_V": 103, "largest_n3r_over_the_permittivity_along_the_field_pm_per_V": 9.69, "of_the_largest_r": {"light_polarised": "along c", "field": "along c", "electrons_part_pm_per_V": 6.75, "ions_part_pm_per_V": 0.13, "clamped_permittivity_along_the_field": 10.6, "vibrations_that_give_most": [{"frequency_cm-1": 391, "part_pm_per_V": -0.85, "kinetic_energy": "82% on P and 17% on W"}, {"frequency_cm-1": 122, "part_pm_per_V": 0.6, "kinetic_energy": "73% on Na and 24% on W"}, {"frequency_cm-1": 222, "part_pm_per_V": 0.42, "kinetic_energy": "73% on P and 23% on Na"}]}, "r_pm_per_V": {"r33": -6.87, "r13": -1.38, "r51": -0.41}, "electrons_parts_pm_per_V": {"r33": -6.75, "r13": -0.45, "r51": -0.4}, "ions_parts_pm_per_V": {"r33": -0.13, "r13": -0.93, "r51": 0.0}, "refractive_indices_for_light_polarised": {"across c": 2.341, "along c": 2.467}}, "ground_state": {"method": "r²SCAN", "program": "dft", "energy_above_hull_meV_per_atom": 0, "magnetic_order": "none"}, "notes_on_the_results": {"notes": ["The electrons' response keeps r²SCAN's own gap, which is about 1.6 eV on its k-mesh, though a mesh can miss the band edges. The cell is clamped, as above its acoustic resonances, so the part that a piezoelectric strain adds is left out.", "The product n³r is largest for about the same light and field as r.", "The ratio of n³r to the clamped permittivity along the field is largest for about the same light and field as r."]}, "run_times": {"this_property": ["r²SCAN DFPT Raman tensors and χ⁽²⁾ with their ground state (22 atoms, 36 k-points, 80-point k-mesh for the density and further k-points of its own for the field's response): 3.5 min on 16 vCPUs (Intel Xeon).", "r²SCAN DFPT Γ-point phonons, permittivity and Born charges with their ground state (22 atoms, 36 k-points, further k-points of its own for the field's response): 2.1 min on 16 vCPUs (Intel Xeon).", "Together these used 90 vCPU-minutes."]}}